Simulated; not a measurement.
{"material": "rock-salt CaO with 2 Sr for Ca in 16 formula units, with its cations in a quasi-random order, stress-free", "wanted": "its energy against competing phases", "series": ["rock-salt MO with 2 Sr for M in 16 formula units, with its cations in a quasi-random order, stress-free: M changes", "rock-salt CaO with 2 M for Ca in 16 formula units, with its cations in a quasi-random order, stress-free: M changes", "rock-salt CaO with n times 1 Sr for Ca, with its cations in a quasi-random order, stress-free: the share changes"], "method": "Plane-wave PAW DFT in VASP 6.6.1 (a patched build, r10), at 0 K and without spin, in a neutral periodic cell, Ca₁₄Sr₂O₁₆. It has a cutoff of 600 eV, mostly the GW potentials, a correction for Pulay stress, and 16 k-points, moved a quarter of a step off Γ. Its cations' order is the one in that cell whose pair correlations are nearest to a random alloy's. The learned potential PET-MAD searched for distortions from 34 shaken starts, and PBEsol relaxed its lowest minimum. Each functional relaxed the atoms and the lattice itself, and went on downhill wherever a vibration at Γ was unstable, alone or with a strain, whose stiffness was taken from the learned potential. So only distortions with this cell's period were tried. Each other phase has its own search and relaxations, in a cell and on a k-mesh of its own. HSE06's energies are for the r²SCAN+rVV10 structures, as PBEsol's on a fine k-mesh plus the hybrid's change from it on a coarse one.", "definitions": "A formula unit is that of the undoped host, CaO, with its share of any added or missing atoms. Energies have no zero-point or thermal part, and no surfaces. A cell's framework is the bonds of the cations on Ca's sites, up to 1.3 times each one's mean length. The cell counts as its phase while it keeps most of the ideal framework's bonds, gains few others, and keeps roughly its shape, so it may be tilted, distorted, or rebuilt around a dopant. Coordinations are Hoppe's effective ones. Other compounds of these elements, which weren't tried, may lie lower.", "known_errors": ["Against measurements, where the first method is judged by marks that were set beforehand.", "Whether (Be,Mg)O films grow as rock salt or as wurtzite, in r²SCAN+rVV10, PBEsol, the LDA and HSE06: it's right in 2, 2, 2 and 2 of 2 (mark 100%). That passes.", "No energy of splitting has a check against measurements.", "In four cases, finer k-meshes moved these energies by up to 1.5 meV per formula unit (6% of that difference), and HSE06's by up to 4 meV (1% of that one).", "A doped cell is one arrangement, and not an average over them. So the arrangement, and the cell's shape, can decide the sign of a change, and of a trend with the share.", "The learned potential slightly favours polar forms. Of the first 135 cells that were searched again from another seed, two ended lower, by 1 and 4 meV per formula unit. "], "a_formula_unit_could_split_into": {"rock-salt CaO": 0.875, "rock-salt SrO": 0.125}, "its energy over the compounds into which it could split, in meV per formula unit": {"r²SCAN+rVV10": 31.2, "PBEsol": 29.1, "LDA": 32.0, "HSE06": 30.5, "methods_agree_on_the_sign": "yes"}, "each_phase_in_r²SCAN+rVV10": {"rock-salt": {"space_group": "Fmmm", "a_b_c_A": [4.827, 4.827, 4.827], "volume_per_formula_unit_A3": 28.11, "mean_bond_A_and_coordination": {"Sr": [2.482, 6.0], "Ca": [2.402, 6.0]}, "framework's_bonds": {"ideal": 96, "lost": 0, "new": 0}, "largest_shift_from_an_ideal_site_A": 0.1, "HSE06_gap_eV": 5.23}, "rock-salt CaO": {"space_group": "Fm-3m", "a_b_c_A": [4.777, 4.777, 4.777], "volume_per_formula_unit_A3": 27.25, "mean_bond_A_and_coordination": {"Ca": [2.388, 6.0]}, "framework's_bonds": {"ideal": 48, "lost": 0, "new": 0}, "largest_shift_from_an_ideal_site_A": 0.0, "HSE06_gap_eV": 5.34}, "rock-salt SrO": {"space_group": "Fm-3m", "a_b_c_A": [5.142, 5.142, 5.142], "volume_per_formula_unit_A3": 33.99, "mean_bond_A_and_coordination": {"Sr": [2.571, 6.0]}, "framework's_bonds": {"ideal": 48, "lost": 0, "new": 0}, "largest_shift_from_an_ideal_site_A": 0.0, "HSE06_gap_eV": 4.81}}, "run_times": ["a search with the learned potential PET-MAD, 3 runs (16 to 32 atoms): 34 to 66 s each on 16 vCPUs (AMD EPYC, Intel Xeon).", "PBEsol relaxation in VASP, 2 runs (32 atoms): 311 to 374 s each on 32 vCPUs (AMD EPYC, Intel Xeon).", "PBEsol forces on displaced atoms in VASP, 3 runs (32 atoms): 1,132 to 1,692 s each on 32 vCPUs (AMD EPYC, Intel Xeon).", "r²SCAN+rVV10 relaxation in VASP (32 atoms): 1,011 s on 32 vCPUs (Intel Xeon).", "PBEsol permittivity and Born charges by perturbation theory in VASP, 2 runs (32 atoms): 932 to 1,426 s each on 32 vCPUs (AMD EPYC, Intel Xeon).", "r²SCAN+rVV10 forces on displaced atoms in VASP, 3 runs (32 atoms): 629 to 1,004 s each on 32 vCPUs (AMD EPYC, Intel Xeon).", "r²SCAN+rVV10 relaxation under constant forces in VASP (32 atoms): 1,041 s on 32 vCPUs (AMD EPYC).", "r²SCAN+rVV10 levels on a fine mesh in VASP (32 atoms): 455 s on 32 vCPUs (Intel Xeon).", "PBEsol relaxation under constant forces in VASP (32 atoms): 570 s on 32 vCPUs (AMD EPYC).", "PBEsol levels on a fine mesh in VASP, 2 runs (32 atoms): 319 to 412 s each on 32 vCPUs (AMD EPYC).", "LDA relaxation in VASP, 2 runs (32 atoms): 335 to 1,265 s each on 32 vCPUs (AMD EPYC).", "LDA forces on displaced atoms in VASP (32 atoms): 572 s on 32 vCPUs (Intel Xeon).", "LDA permittivity and Born charges by perturbation theory in VASP (32 atoms): 1,160 s on 32 vCPUs (AMD EPYC).", "LDA relaxation under constant forces in VASP (32 atoms): 271 s on 32 vCPUs (Intel Xeon).", "LDA levels on a fine mesh in VASP (32 atoms): 483 s on 32 vCPUs (AMD EPYC).", "HSE06 single point in VASP, 3 runs (16 to 32 atoms): 238 to 1,779 s each on 32 vCPUs (AMD EPYC, Intel Xeon).", "dielectric-dependent hybrid single point in VASP (32 atoms): 1,192 s on 32 vCPUs (Intel Xeon).", "PBEsol relaxation in VASP, 4 runs (16 atoms): 96 to 211 s each on 16 vCPUs (AMD EPYC).", "PBEsol forces on displaced atoms in VASP, 2 runs (16 atoms): 248 to 356 s each on 16 vCPUs (AMD EPYC).", "r²SCAN+rVV10 relaxation in VASP, 2 runs (16 atoms): 925 to 951 s each on 16 vCPUs (AMD EPYC).", "PBEsol permittivity and Born charges by perturbation theory in VASP, 2 runs (16 atoms): 528 to 752 s each on 16 vCPUs (AMD EPYC).", "r²SCAN+rVV10 forces on displaced atoms in VASP, 2 runs (16 atoms): 694 to 888 s each on 16 vCPUs (AMD EPYC).", "LDA relaxation in VASP, 2 runs (16 atoms): 184 to 299 s each on 16 vCPUs (AMD EPYC).", "LDA forces on displaced atoms in VASP, 2 runs (16 atoms): 131 to 158 s each on 16 vCPUs (AMD EPYC, Intel Xeon).", "PBEsol levels on a fine mesh in VASP, 2 runs (16 atoms): 141 to 185 s each on 16 vCPUs (AMD EPYC, Intel Xeon)."]}